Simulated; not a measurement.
{"formula": "HfV2Al4", "space_group": "I4/mmm", "property": "magnetic ground state among collinear orders", "method": {"name": "r²SCAN", "program": "dft", "known_error": "On metals of V to Ni other than oxides and halides in our tests, it told rightly whether a magnet has a net moment or is an antiferromagnet in 82 of 96, made strong magnets' net moments 14% too large on average, and gave moments to 13 of 22 that have no magnetic order. Its competing phases and elements may have used any of our builds. Put on one zero, their energies agreed within 0.13 meV per atom in nine of ten, but about one magnetic run in fifty ended in another state."}, "notes": ["The moments are spins alone, and a site's is that within a sphere whose radius is about 0.4 of its atom's shortest bond.", "The values with spin–orbit coupling rest on a further run, with no atom moved and the spins started along c. All the others leave it out.", "Plain r²SCAN's moments in the antiferromagnetic metals that we tested were about right where the measured ones are large, but 1 to 2 μB too high where those are about 2 μB or less. Plain r²SCAN also gives moments, small or large, to many metals that have no magnetic order."], "caution": "Some of these results are doubtful; see the notes after them.", "structure": {"cell": {"a": 6.549, "c": 5.156}, "sites": [["Hf", "2a", 0, 0, 0], ["V", "4d", 0, 0.5, 0.25], ["Al", "8h", 0.3033, 0.3033, 0]], "relaxed_in": "r²SCAN", "starting_structure": "a calculated one, made by putting other elements into a structure from the Materials Project or the Crystallography Open Database and relaxing it with the learned potential PET-OMat"}, "values": {"magnetic_order": "antiferromagnetic", "kind_of_order_is_decided_in_this_method": true, "net_moment_μB_per_formula_unit": 0.0, "site_moments_μB": {"V": [1.42, -1.42]}, "with_spin_orbit": {"sizes_of_spin_moments_μB": {"V": 1.43}}, "without_it_on_the_same_k_points": {"sizes_of_spin_moments_μB": {"V": 1.42}}, "list_of_orders": [{"order": "the ground state's order (spins opposed in all of the V–V pairs at 2.54 Å and none at 4.62 Å)", "energy_meV_per_magnetic_atom": -108}, {"order": "spins opposed in all of the V–V pairs at 2.54 Å and half at 4.62 Å (1.0 μB on V)", "energy_meV_per_magnetic_atom": -40}, {"order": "spins opposed in all of the V–V pairs at 2.54 Å and all at 4.62 Å (0.3 μB on V)", "energy_meV_per_magnetic_atom": -0.9}, {"order": "no moments", "energy_meV_per_magnetic_atom": 0}]}, "ground_state": {"method": "r²SCAN", "program": "dft", "energy_above_hull_meV_per_atom": 0}, "notes_on_the_results": {"notes": ["By their coarse meshes of k-points, the list's energies can be several meV off.", "Spins are opposed in all of the V–V pairs at 2.58 Å. The spins form alternating (001) layers, 2.6 Å apart. Only some starts reach its moments, and DFT often gives such a metal moments that the real one lacks, so this one's may not be real.", "This is the lowest state found from 11 collinear starts. The list's distances and energies, per V, are from rougher runs with fewer k-points, on the structure relaxed from parallel spins. With the two compared states relaxed and with the full k-points, this state lies 117 meV per V below the state without moments."]}}